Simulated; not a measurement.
{"formula": "SrP3", "space_group": "C2/m", "property": "point defect", "of": {"defect": "Ge on P's site", "site": ["P", "4i", 0.4154, 0, 0.1338]}, "method": {"name": "DD-RSH-CAM supercell at one k-point, with the atoms held where r²SCAN left them after a search in PBEsol, and corrected for its size", "program": "VASP 6.6.1, with our DFT code for the band gap and the permittivities, and pydefect 0.10.1 for the correction", "known_error": "Four deep acceptors' levels were 0.4 to 1.2 eV deeper than measured."}, "notes": ["Only the nearest neighbours are listed, so longer bonds may be left out.", "A shallow level's depth isn't the hybrid's own, since the model takes its mass and permittivity from the study in r²SCAN."], "caution": "Some of these results are doubtful; see the notes after them.", "values": {"host_band_gap_eV": 0.98, "stable_charges": [0, -1], "transition_levels": [{"charges": "0/-1", "above_valence_band_eV": 0.04, "below_conduction_band_eV": 0.94, "kind": "shallow acceptor"}]}, "structure": {"cell": {"a": 11.533, "b": 7.442, "c": 8.612, "beta": 103.82}, "sites": [["Sr", "4i", 0.0423, 0, 0.2401], ["Sr", "4i", 0.2933, 0, 0.7234], ["P", "4i", 0.3275, 0, 0.3396], ["P", "4i", 0.4154, 0, 0.1338], ["P", "8j", 0.0976, 0.263, 0.5235], ["P", "8j", 0.1513, 0.2476, 0.987]], "relaxed_in": "r²SCAN", "starting_structure": "a calculated one from the Materials Project"}, "ground_state": {"method": "r²SCAN", "program": "our DFT code", "energy_above_hull_meV_per_atom": 0, "magnetic_order": "none"}, "notes_on_the_results": {"notes": ["Charges from +1 to −1 were calculated, in a supercell of 48 atoms whose images lie 9.9 Å apart. There, at one mean-value k-point, away from Γ, VASP relaxed ten defect structures with PBEsol, and then, with r²SCAN, the best at each charge that the defect held. A relaxation stops, often at its first step in the second functional, once it is predicted to gain under 4 meV more in the first or 8 meV in the second, and that gain is counted. One that runs out of steps may have up to 50 meV left. The size correction (after Kumagai and Oba) uses a static permittivity of 12.3 to 17.6 by axis. Of three sites it is on the one that is lowest at a charge of −1, by 0.13 and 0.51 eV in PBEsol. Its other charges were started only there, and on another site its levels may differ. Of the four sites that P has, only three were calculated.", "VASP then ran DD-RSH-CAM on two of the defect's structures and on the perfect cell, with the atoms held. Those are the states that were stable in r²SCAN or might become so, and the hybrid hasn't tested any other charge. The valence-band top is the perfect cell's highest level, moved by r²SCAN's step from its k-point to the true top, and the gap of 1.0 eV is DD-RSH-CAM's by our DFT code. DD-RSH-CAM's share of exact exchange falls from 100% at short range to 10% at long range, which is the inverse of the crystal's electronic permittivity, and is half way between at 0.4 Å.", "As the Fermi level rises through the gap, the defect's charge goes from 0 to −1. (0/−1) is shallow: no deeper state of its hole was found, and a hydrogen-like model with a calculated band mass of 0.54 free-electron masses binds it by roughly 0.035 eV. No positive state was found to be stable in the gap.", "Counting from the valence-band top, the study from r²SCAN's energies, in HSE06's gap of 1.0 eV, has (0/−1) shallow, about 0.035 eV from the valence-band top by a hydrogen-like model.", "At a charge of −1, it has 3 P at 2.38 Å, where P had 3 P at 2.20 to 2.24 Å.", "In DD-RSH-CAM some of the charge is in a band at a charge of 0, so that state is left out.", "These further numbers aren't settled. A state at a charge of 0 isn't counted, since some of the charge is in a band. If it is counted, then by DD-RSH-CAM's own states, at 0 and −1, (0/−1) lies 0.30 eV above the valence-band top. The energy of so spread a hole depends on the cell. At its one k-point, the perfect crystal's highest filled level lies 0.15 eV below the valence-band top, and the hole gains up to 0.19 eV by exchange with itself.", "The remaining notes are on the crystal's structure and ground state.", "At its size, the gap in r²SCAN is typically 20 to 40% too narrow, by our tests, and can be under half the real one."]}, "run_times": {"this_property": ["Our DFT code, r²SCAN DFPT permittivity and Born charges with their ground state (16 atoms, 128 k-points, further k-points of its own for the field's response): 4.1 min on 16 vCPUs (AMD EPYC).", "Our DFT code, RPA@r²SCAN dielectric matrix at one q-point with its ground state (16 atoms, 3 k-points, 1,497 empty bands, 150 eV screening cutoff): 50 s on 16 vCPUs (AMD EPYC).", "Our DFT code, DD-RSH-CAM single point (16 atoms, 48 k-points): 2.4 min on 16 vCPUs (AMD EPYC).", "Our DFT code, DD-RSH-CAM's screened stand-in single point with band energies (16 atoms, 48 k-points, bands at 3 k-points): 3.1 min on 16 vCPUs (AMD EPYC).", "Our DFT code, r²SCAN single point (16 atoms, 30 k-points): 11 s on 4 vCPUs (AMD EPYC).", "Our DFT code, HSE06 single point with band energies (16 atoms, 48 k-points, bands at 3 k-points): 2.3 min on 16 vCPUs (Intel Xeon).", "Our DFT code, r²SCAN single point with band energies (16 atoms, 75 k-points, bands at 4 k-points): 8 s on 4 vCPUs (AMD EPYC).", "Our DFT code, r²SCAN DFPT Γ-point phonons, permittivity and Born charges with their ground state (16 atoms, 128 k-points, further k-points of its own for the field's response): 3.6 min on 16 vCPUs (AMD EPYC).", "pydefect, finite-size charge corrections, 10 runs: 2 to 4 s each on 4 vCPUs (AMD EPYC), summing to 22 s.", "Its runs, timed or not, include those on the perfect crystal, and the semilocal search for the defect's structures."]}}